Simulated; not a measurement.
{"formula": "RuRhSi2", "space_group": "Cm", "property": "Bader charges", "method": {"name": "r²SCAN, with Bader's analysis of the density", "program": "our DFT code", "known_error": "In our tests on over 100 crystals, our DFT code's and VASP's mean charges of an element differed by 0.01 e in the median, and by about 0.3 e at most, in perchlorates, where our DFT code's match a calculation with all the electrons."}, "notes": ["A Bader charge is not an oxidation state: in a salt it's usually smaller, and in an alloy it also counts how the atoms share the space.", "Our own script averages the atoms' charges, and gives any maximum of the density on a bond between two like atoms of a non-metal or metalloid to those atoms.", "Electrons between the atoms, as in an electride, count as an atom's unless the density has a maximum there."], "values": {"mean_charges_e": {"Ru": -0.73, "Rh": -0.82, "Si": 0.77}, "mean_basin_volumes_Å3": {"Ru": 15.4, "Rh": 15.4, "Si": 10.1}}, "structure": {"cell": {"a": 8.74, "b": 2.872, "c": 4.196, "beta": 104.03}, "sites": [["Ru", "2a", 0, 0, 0], ["Rh", "2a", 0.2271, 0, 0.5985], ["Si", "2a", 0.4863, 0, 0.4826], ["Si", "2a", 0.7353, 0, 0.1081]], "relaxed_in": "r²SCAN", "starting_structure": "a calculated one from the Alexandria database"}, "ground_state": {"method": "r²SCAN", "program": "our DFT code", "energy_above_hull_meV_per_atom": 81, "magnetic_order": "none"}, "run_times": {"this_property": ["Our DFT code, r²SCAN single point with Bader charges (4 atoms, 4,680 k-points): 19 s on 16 vCPUs (AMD EPYC)."]}}